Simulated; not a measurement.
{"formula": "CsInNpBr6", "space_group": "P312", "property": "refractive index and optical absorption", "method": {"name": "r²SCAN+rVV10 by independent particles, moved to HSE06's gap, without excitons, local fields, phonons or spin–orbit coupling", "program": "dft", "known_error": "We have no test on magnets, and in our tests on 54 other crystals with direct gaps over 1.2 eV, it missed the refractive index measured below the gap by 3% on average."}, "notes": ["In a magnet one shift for all transitions is crude, and those within an ion's own shell, which colour many such crystals, are missing. With Np, spin–orbit coupling could lower the edge by anything from almost nothing to about 1.2 eV, and no value from this spectrum is corrected for that. If p, d or f levels of Np form a band edge, spin–orbit coupling mixes them, which can brighten a weak or forbidden transition, though not one that parity forbids, and can shrink the spread between polarisations. r²SCAN+rVV10 misplaces the f levels of Np, so the transitions from or to them are unreliable.", "Spin–orbit coupling, which is left out, splits a partly filled f shell, and may change the gap and this spectrum markedly.", "The onsets share the error of HSE06's gap. We have no test on such magnets, and in our tests on four magnetic dioxides of actinides HSE06 missed the measured gap by 0.3 eV on average.", "The remaining notes are on the crystal's structure and ground state.", "A partly filled 5f shell has several states in r²SCAN, and a calculation can end in one that is up to 0.1 eV per atom above the lowest, with another gap and another ranking of the magnetic orders.", "The ground state's moments on neptunium are the spins alone, without the orbital moments that spin–orbit coupling brings. The real moments on neptunium, and their order, may be quite different, or they may vanish.", "r²SCAN puts the filled 5f levels of neptunium too high and the empty ones too low, so the real gap may be much wider than r²SCAN's, as it was by 1.5 to 2 eV in our tests of three dioxides.", "r²SCAN+rVV10 can choose the wrong magnetic order, or give one to a crystal that really has none."], "caution": "Some of these results are doubtful; see the notes after them.", "structure": {"cell": {"a": 8.048, "c": 6.816}, "sites": [["Cs", "1a", 0, 0, 0], ["In", "1d", "1/3", "2/3", 0.5], ["Np", "1f", "2/3", "1/3", 0.5], ["Br", "6l", 0.3984, 0.0395, 0.7336]], "relaxed_in": "r²SCAN+rVV10", "starting_structure": "a calculated one from the Alexandria database"}, "values": {"refractive_index_at_long_wavelengths": 1.9, "electronic_permittivity": 3.63, "refractive_index_at_589_nm": 1.31, "refractive_index_at_589_nm_by_polarisation": {"across c": 1.02, "along c": 1.86}, "birefringence_at_long_wavelengths": 0.145, "birefringence_at_589_nm": 0.975, "abbe_number": null, "onset_of_direct_absorption_at_1_per_μm_eV": 1.89, "onset_above_band_gap_eV": 0.01, "onset_of_direct_absorption_at_10_per_μm_eV": 1.93, "direct_absorption_at_589_nm_per_μm": 9.9, "efficiency_of_an_ideal_solar_cell_0.5_μm_thick_by_direct_absorption_percent": 14.6}, "ground_state": {"method": "r²SCAN+rVV10", "program": "dft", "energy_above_hull_meV_per_atom": 138, "magnetic_order": "antiferromagnetic", "kind_of_order_is_decided_in_this_method": false}, "notes_on_the_results": {"notes": ["Every transition is moved up by 0.81 eV, which makes the least direct gap 1.89 eV, as in HSE06. That is also its band gap, to within 0.02 eV.", "The transition across r²SCAN+rVV10's least direct gap is weak: its Kane energy 2|p|²/m is 0.12 eV, as a mean over polarisations (0.17 across c and 0.01 along c). That is summed over the 3 transitions within about 0.03 eV of the lowest. The first transition at that point whose mean Kane energy is 1 eV or more lies 2.82 eV higher. But absorption is strong just above that gap, so the transition across the least direct gap doesn't describe the edge.", "Some polarisation reaches 1 per μm at 1.89 eV, but from 2.21 to 2.65 eV none does, and only at 3.34 eV do they all. By axis, it is first reached at 1.89 eV across c and 3.31 eV along c. In between, the strongest absorption falls back to 0.00 per μm, at 2.42 eV.", "Up to 9 eV, the mean ε₂, smoothed by 0.1 eV, has 6 peaks, of which the lowest in energy and the most prominent are 2.3 at 2.0 eV, 3.5 at 4.8 eV, 4.8 at 5.4 eV and 4.6 at 7.3 eV.", "Light of 589 nm lies above the direct gap, so the index there is the real part of a complex one, which we haven't tested and which can change fast with the wavelength. The mean index doesn't rise from 656 nm to 486, where it is 2.51 and 1.91, so it has no Abbe number.", "The mean indices, the absorption, its onsets and the efficiency are from n and k averaged over the three principal polarisations, whose permittivities are the eigenvalues of the complex tensor. The electronic permittivity is the mean of those eigenvalues in the static limit, and so needn't be the mean index squared. At 589 nm the three polarisations have indices of 0.89, 1.18 and 1.86, and coefficients 4πk/λ of 7.1, 22 and 0.28 per μm. The calculated state has less symmetry than the space group, so the principal polarisations aren't those that the space group singles out, and this spectrum is that of one domain. A figure across c is from ε averaged over that plane. The onsets that are given for single polarisations are for linear ones, which needn't be these. Where the polarisations differ much, a real film or powder can be far from their mean, depending on its grains' size and orientation.", "Sunlight (AM1.5G) offers 17.6 mA/cm² above the band gap of 1.88 eV, of which a film 500 nm thick on a mirror, with no reflection at its front, absorbs 10.1. With only the radiative loss of a perfect absorber with that gap, a film's efficiency would be 14.6%.", "The order of its spins splits polarisations that the given structure makes alike, so the spread of the onsets is unsure, and the birefringence may owe something to that order.", "The remaining notes are on the crystal's structure and ground state.", "The magnetic order is undecided, since the lowest states are too close to rank with confidence.", "The gap depends on the order: in r²SCAN+rVV10 and on the same k-points, another state, with a net moment of 3.0 μB per formula unit, has a gap that is 0.11 eV narrower."]}, "run_times": {"this_property": ["HSE06 single point with band energies, 2 runs (18 atoms, 12 k-points, bands at 3 k-points, spin-polarised): 5.1 to 7.3 min each on 32 vCPUs (Intel Xeon).", "PBEsol+U single point, 2 runs (18 atoms, 6 k-points, spin-polarised): 18 to 65 s each on 4 vCPUs (Intel Xeon).", "PBEsol+U search for the lowest filling of the orbitals (18 atoms, 6 k-points, spin-polarised, light settings): 3.3 min on 4 vCPUs (Intel Xeon).", "r²SCAN+rVV10 single point with independent-particle optics, 2 runs (18 atoms, 96 k-points, spin-polarised): 2.6 min (1 k-point for the optics, 57 empty bands) and 22 min (150 empty bands, k·p interpolation between the k-points) on 16 vCPUs.", "Together these used 13 vCPU-hours."]}}